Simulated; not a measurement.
{"formula": "Cu5Zn4Te3O18", "space_group": "C2/c", "property": "effective masses", "method": {"name": "r²SCAN without spin–orbit coupling or phonons, as the bare bands' conductivity masses, averaged over each edge's carriers at 300 K", "program": "The DFT code and BoltzTraP2 26.3.1"}, "notes": ["A carrier's mass is the harmonic mean over directions.", "The distance to the next band is the least at one k-point, among the states within 0.1 eV of the edge.", "The moments are held in their order, which a real crystal may have lost at 300 K. Another order, even of nearly the same energy, can halve or double a heavy mass.", "Values are capped at 50 mₑ. A heavier mass is only rough, and the interpolation's noise can make it far too light.", "Coordinates of k are in the reciprocal axes of the conventional cell.", "The remaining notes are on the crystal's structure and ground state.", "r²SCAN can choose the wrong magnetic order, or give one to a crystal that really has none."], "caution": "Some of these results are doubtful; see the notes after them.", "structure": {"cell": {"a": 14.851, "b": 8.805, "c": 10.348, "beta": 96.44}, "sites": [["Cu", "4e", 0, 0.1672, 0.25], ["Cu", "8f", 0.1511, 0.1664, 0.7642], ["Cu", "8f", 0.1641, 0.3054, 0.0518], ["Zn", "8f", 0.0188, 0.343, 0.5355], ["Zn", "8f", 0.2024, 0.1362, 0.419], ["Te", "4a", 0, 0, 0], ["Te", "8f", 0.1573, 0.4907, 0.2995], ["O", "8f", 0.0714, 0.1532, 0.4198], ["O", "8f", 0.0709, 0.1717, 0.9498], ["O", "8f", 0.0752, 0.011, 0.6625], ["O", "8f", 0.0739, 0.4942, 0.4268], ["O", "8f", 0.0976, 0.3298, 0.1989], ["O", "8f", 0.0984, 0.35, 0.6945], ["O", "8f", 0.2175, 0.3327, 0.8864], ["O", "8f", 0.2364, 0.3508, 0.4005], ["O", "8f", 0.2482, 0.4705, 0.1691]], "relaxed_in": "r²SCAN", "starting_structure": "a calculated one from the Materials Project"}, "values": {"electron_mass_mₑ": 18, "electron_masses_by_direction_mₑ": {"along b": 7.3, "at 18° from a": 44, "at 18° from the normal to the ab plane": "over 50"}, "electron_density_of_states_mass_mₑ": 13, "effective_density_of_conduction_states_at_300_K_per_cm3": 1.2e+21, "conduction_bottom_at": "near k = (0, 0.55, 0)", "distance_to_the_next_conduction_band_of_its_spin_eV": 0.0, "hole_mass_mₑ": 11, "hole_masses_by_direction_mₑ": {"along b": 8.9, "at 3° from a": 9.0, "at 3° from the normal to the ab plane": 20}, "hole_density_of_states_mass_mₑ": 9.1, "effective_density_of_valence_states_at_300_K_per_cm3": 6.9e+20, "valence_top_at": "near k = (0.04, 0.44, −0.5)", "distance_to_the_next_valence_band_of_its_spin_eV": 0.26}, "ground_state": {"method": "r²SCAN", "program": "dft", "energy_above_hull_meV_per_atom": 31, "magnetic_order": "antiferromagnetic", "kind_of_order_is_decided_in_this_method": false}, "notes_on_the_results": {"notes": ["The conduction band comes within 0.02 eV of its bottom at a point near k = (0.04, 0.44, −0.5) too.", "Electrons, whose edge lies at a point near k = (0, 0.55, 0): 7.30 mₑ along b, 44.4 at 18° from a and 94 at 18° from the normal to the ab plane, with a harmonic mean of 17.6. Their band comes within 0.02 eV of that edge at a point near k = (0.04, 0.44, −0.5), where the gap counts as direct. Their density-of-states mass, with all bands and valleys, is 13.4 mₑ. At the edge's own wavevector, the next band of its spin lies 0.11 eV higher. Among the states within 0.1 eV of the edge, that vertical distance falls to zero.", "HSE06 puts the conduction bottom at Γ, so the electrons' masses may differ from these.", "HSE06 puts the valence top near k = (0.01, 0.32, 0.49), so the holes' masses may differ from these.", "The gap of these bands, 0.79 eV, is well under HSE06's, 2.78, but HSE06 can overstate the gaps of such compounds, so either may be the nearer.", "The remaining notes are on the crystal's structure and ground state.", "The magnetic order is undecided, since the lowest states are too close to rank with confidence.", "Without a U, the gap in r²SCAN of a compound with moments on an open d shell can be several times too narrow."], "on_the_method": {"known_error": "We have no test on magnets or on bands as narrow as its electrons' and holes', whose masses depend strongly on the functional, and whose real carriers often hop as small polarons."}}, "run_times": {"this_property": ["r²SCAN single point with band energies, 7 runs (60 atoms, 60 k-points, spin-polarised): from 95 s (bands at 2 k-points) to 8.1 min (bands at 160 k-points) on 16 vCPUs (AMD EPYC), summing to 40 min.", "BoltzTraP2, band interpolation and Boltzmann transport (60 atoms, 22 bands, 179 irreducible k-points): 5 s on 4 vCPUs (AMD EPYC).", "Together these used 11 vCPU-hours."]}}